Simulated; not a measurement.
{"step": "Al(CH3)2Cl* → Al(CH3)2* + Cl*", "covered_by": "Me-amd*, 5 in the cell, or 3.0 a nm²", "abbreviations": {"Me-amd": "N,N'-dimethylacetamidinate, C4H9N2"}, "face": "NiAl(110)", "about": "Part of a network of reactions for the thermal atomic layer deposition of NiAl on itself. The slab was cut from the crystal at rev-vdW-DF2's lattice (a = 2.881 Å), and is 6.2 Å thick, with its lowest 50% of atoms held and Al and Ni outermost. In rev-vdW-DF2 it had the lowest surface energy of 8 endings of 5 low-index faces that aren't polar, each in its smallest cell, at chemical potentials midway between those of the film's equilibria with its two neighbouring solids. In rev-vdW-DF2's tests of this slab with Cl, CO and an adatom, a finer k-mesh than the energies' moved an energy of adsorption by up to 0.02 eV (1.2%), a wider cell (where the site was the same) by 0.01 eV (1.1%), and more held layers by 0.04 eV (2.9%), where the percentages are of those energies' mean size.", "method": "Plane-wave PAW DFT in our DFT code. rev-vdW-DF2 made the structures and vibrations, from starts that learned potentials proposed, and r²SCAN+rVV10, optB88-vdW and RPBE are single points on those structures. optB88-vdW is close kin to rev-vdW-DF2, so their agreement shows little. RPBE has no dispersion, so it binds large fragments too weakly, to the slab and to each other. A star marks what is adsorbed. Energies are electronic, with no zero-point energy unless they say so. PET-MAD ran with D3 dispersion. The slab is Al56Ni56, with its lowest 56 atoms held, in a cell of 1.64 nm² by 25 Å, with a dipole correction. Its k-mesh is 2×2 shifted for structures and 3×3 for energies, which are extrapolated from a Gaussian smearing of 0.2 eV. Each energy had a search for lower electronic states. rev-vdW-DF2's also tested for a magnet, and the other methods have spin only where it found one. In a bond or a structure the slab's atoms are marked (s) and the layer's (l), and z is from the slab's highest atom under the layer alone. Atoms count as bonded within 1.22 times the sum of their covalent radii plus 0.1 Å, and hollows of different stacking aren't told apart. Wavenumbers are with the slab held still, so by the reduced mass the stretch of a bond to one of its atoms is too low, by up to about half where that atom is much the lighter. The layer is held still too, so the stretch of a heavy atom's bond to one of its light atoms can be several times too low. The layer's copies are spectators, and whatever the equation names is added to them. Every structure has that same count, which stay whole on the slab but are arranged anew, and its energy is taken against the layer alone, as its own search arranged it, which needn't be the lowest way. What is added can squeeze the spectators into the rest of a small cell, which can cost more than on a wide face at this coverage. Only a metal atom that is added, bare or in a complex, may bond to spectators, and not if one of its ligands is their like. Any other bond to one counts as another species, and so as another step. Whether such a layer would form, or last at a process's temperature, isn't tested here. Each reactant and product is at its lowest found, in a cell of its own with the whole layer. But Al(CH3)2Cl* was sought by landing the free molecule, so a lower form may lie behind a barrier. A path may pass through such a form, and the values still count from the given one.", "the_layer_alone_in_rev-vdW-DF2": {"copies_by_their_bonds": {"N to 1 Al (×2)": 3, "N to 1 Al; N to 1 Ni": 2}}, "search": "The learned potential PET-MAD began 18 scans and 40 guesses with the bonds half made, tried tops in 64 further arrangements of the spectators, and refined the lowest. DFT tried 4 of its lowest paths, and a lower one may exist. Moves between sites, of the spectators too, are taken to be faster than the step.", "known_errors": ["Against 15 barriers of small molecules on Ru, Rh, Ir and NiAl, derived from measurements (three are those of functionals that match molecular beams, one of them RPBE), the mean absolute error was 0.41 eV (46% of the mean size) in rev-vdW-DF2, 0.50 (55%) in r²SCAN+rVV10, 0.35 (39%) in optB88-vdW and 0.16 (18%) in RPBE. On average rev-vdW-DF2 put the 7 from the gas 0.56 eV (77%) too low, the 5 splittings on the surface 0.29 eV (31%) too low and the 3 recombinations 0.28 eV (22%) too high. In rev-vdW-DF2, 29 differences between them of over 0.2 eV (0.87 on average) were 58% off, and 86% had the right sign. So rev-vdW-DF2 missed our pass mark (0.2 eV and 25%, with differences under 50% off and 85% right in sign). RPBE met it. Trends between faces are barely tested. No measured case had a halogen, a precursor or a large ligand, or was on Mo or a silicide.", "In all 26 whole reactions that were checked against tabulated enthalpies (of metal halides, carbonyls and RuO₄), all four methods put the way from the gaseous precursor to the film too far uphill, by a mean 1.6 to 1.9 eV a molecule (47% to 57% of the mean size). Their spread doesn't show this error, and how it's shared among the steps is unknown.", "That check is of clean faces. Among spectators only two values were checked, water's binding among O on Ru and CO's barrier to burning among O on Rh (with 0.44 of a layer, against the measured 0.5), and the mean absolute error was 0.18 eV (20% of the mean size) in rev-vdW-DF2, 0.33 (37%) in r²SCAN+rVV10, 0.18 (21%) in optB88-vdW and 0.27 (30%) in RPBE. These are too few for a pass.", "A lower arrangement may exist. A fragment that is no step's reactant has seldom had such a start.", "Of 161 random states and tops on covered faces, a search twice as long from another seed found one lower by over 0.1 eV for 29 (18%), by 1.12 eV at most, and only a higher one for 25. It found one for 1 of the 2 that had none.", "In 14 random cases with no spin in the narrower cells, VASP's r²SCAN+rVV10 gave the saddles' heights over their two ends within 0.008 eV of this program's on average (1.0% of their mean size), and 0.04 eV at worst."], "outcome": "The top is a saddle that was converged on DFT's forces, with a negative curvature along its mode. DFT relaxations from its two sides gave the structures before and after it. Those could stop at 0.05 eV/Å, so either may be a shelf and no true minimum.", "top_above_the_reactants_eV": {"covered": {"r²SCAN+rVV10": 0.76, "optB88-vdW": 1.14, "RPBE": 3.03}, "clean": {"rev-vdW-DF2": 0.21, "r²SCAN+rVV10": 0.13, "optB88-vdW": 0.27, "RPBE": 0.31}}, "top_above_the_free_molecule_eV": {"covered": {"r²SCAN+rVV10": 0.2, "optB88-vdW": 0.51, "RPBE": 3.34, "signs": "agree"}, "clean": {"rev-vdW-DF2": -0.95, "r²SCAN+rVV10": -1.15, "optB88-vdW": -0.95, "RPBE": 0.05}}, "rise_of_the_top_from_the_clean_face_eV": {"r²SCAN+rVV10": 1.35, "optB88-vdW": 1.46, "RPBE": 3.29, "signs": "agree"}, "rates": {"about": "By transition-state theory, at kT/h over the highest in free energy of the top and the two sides, with no tunnelling, diffusion or count of equivalent paths. Where two fragments meet, a constant is per site, and is to be multiplied by both coverages. The adsorbate's atoms vibrate harmonically on a rigid slab, with imaginary modes and those under 50 cm⁻¹ raised to that, which understates the entropy of what is loosely bound. They leave out the layer's own vibrations and the entropy of its arrangements. The products apart have no energy here, so no rise to them is counted.", "°C": [200, 300, 400], "forward": {"rev-vdW-DF2_zero_point_change_to_the_top_eV": 0.02, "rev-vdW-DF2_prefactor_over_the_top_at_300_°C_per_s": "1.7e+10", "log10_rate_constant_per_s": {"rev-vdW-DF2": [-0.5, 1.3, 2.6], "r²SCAN+rVV10": [2.0, 3.4, 4.4], "optB88-vdW": [-2.1, 0.0, 1.5], "RPBE": [-22.2, -16.6, -12.6], "range": [24.2, 20.0, 17.0], "range_without_RPBE": [4.1, 3.4, 2.9]}}, "from_the_gas": {"about": "Of an ideal gas that is trapped at every collision, and then either leaves or takes this step, on 15 sites a nm². It assumes a free way to where the path begins, which may be a ready hole in the layer, so the real chance may be orders of magnitude lower.", "collisions_per_site_and_s_at_10_Pa": [8400.0, 7600.0, 7000.0], "log10_chance_per_collision_if_the_way_in_is_free": {"rev-vdW-DF2": [-13.1, -11.9, -11.1], "r²SCAN+rVV10": [-9.6, -9.1, -8.6], "optB88-vdW": [-13.0, -11.8, -11.0], "RPBE": [-43.1, -36.7, -32.2], "range": [33.5, 27.6, 23.6], "range_without_RPBE": [3.5, 2.8, 2.5]}}}, "in_rev-vdW-DF2": {"apart": {"Al(CH3)2Cl*": "it lies clear of the slab", "Al(CH3)2*": "Al to 1 Al and 1 Ni; Al to a spectator's N"}, "along_the_path": {"before": {"eV_against_the_top_on_the_structures_mesh": -0.02, "parting_Al1–Cl10_Å": 2.41, "bonded": "Al to 2 Al and 1 Ni; Cl to 1 Al and 1 Ni"}, "top": {"eV_against_the_top_on_the_structures_mesh": 0.0, "parting_Al1–Cl10_Å": 2.54, "bonded": "Al to 2 Al and 1 Ni; Cl to 2 Al and 1 Ni"}, "after": {"eV_against_the_top_on_the_structures_mesh": -0.9, "parting_Al1–Cl10_Å": 3.91, "bonded": "Al to 1 Al and 1 Ni; Cl to 2 Al and 1 Ni; Al to a spectator's N"}}, "at_the_top": {"bonds_to_the_slab_Å": {"Al1–Ni(s)": [2.52], "Al1–Al(s)": [3.0, 3.1], "Cl10–Ni(s)": [2.47], "Cl10–Al(s)": [2.61, 2.81]}, "own_bonds_Å": {"Al1–C2": 1.99, "Al1–C6": 2.03, "Al1–Cl10": 2.54}, "bader_charge_e": -0.33, "bader_charges_e": {"Al1": 1.94, "C2": -0.65, "C6": -0.63, "Cl10": -0.79}, "work_function_eV": {"the_layer_alone": 2.57, "with_it": 2.84}, "wavenumbers_cm-1": "37i 75 108 122 135 171 182 204 240 282 310 341 526 566 575 630 663 730 1132 1154 1388 1408 1412 1423 2899 2923 2975 2983 3028 3088", "to_the_nearest_spectators_Å": ["H3–H(l) 1.94", "H3–H(l) 2.13", "Cl10–H(l) 2.45"], "structure_Å": "Al1 0.00 0.00 2.03; C2 -0.23 1.56 3.25; H3 0.77 1.77 3.65; H4 -0.86 1.31 4.11; H5 -0.59 2.48 2.78; C6 0.55 -1.39 3.40; H7 0.74 -2.40 3.02; H8 -0.37 -1.45 4.01; H9 1.36 -1.11 4.10; Cl10 -1.76 -1.79 1.65; Al(s) -0.16 -1.74 -0.40; Al(s) 2.07 -0.06 -0.27; Ni(s) -0.18 0.76 -0.37; Al(s) -2.66 -3.43 -0.46; Ni(s) -2.49 -0.89 -0.53; H(l) 2.38 0.71 3.89; H(l) 1.26 3.76 3.08; H(l) -3.73 -1.73 3.10"}}, "notes": ["Al(CH3)2Cl* is bound differently on the clean face (Al to 1 Al and 1 Ni; Cl to 1 Al), so the two faces' values are of unlike states.", "Some of the clean face's values are from a cell of another width.", "In RPBE the reactant lies above the free molecule at this structure, so barriers and rates from that state mean little there."], "run_times": ["a search for a fragment's layers with the learned potential PET-MAD (232 atoms): 5,653 s on 16 vCPUs (AMD EPYC).", "anneals by molecular dynamics, and relaxations with a learned potential, and not DFT (187 atoms): 115 s on one shared H100.", "relaxations with a learned potential, and not DFT (187 atoms): 2 s on one shared H100.", "rev-vdW-DF2 relaxation of a slab in our DFT code, 4 runs (187 atoms): 603 to 899 s each on 16 vCPUs (AMD EPYC).", "rev-vdW-DF2 single point on a slab in our DFT code, with a search for lower electronic states, 3 runs (187 to 197 atoms): 85 to 1,695 s each on 16 vCPUs (AMD EPYC, Intel Xeon).", "a search for a fragment's poses with the learned potential PET-MAD (122 atoms): 1,490 s on 16 vCPUs (Intel Xeon).", "a search for a step's saddles with the learned potential PET-MAD, 2 runs (122 to 197 atoms): 1,273 to 3,946 s each on 16 vCPUs (AMD EPYC, Intel Xeon).", "a search for a fragment's poses among spectators with the learned potential PET-MAD (197 atoms): 2,444 s on 16 vCPUs (AMD EPYC).", "rev-vdW-DF2 search for a saddle and its ends in our DFT code, with the learned potential PET-MAD choosing the steps (197 atoms): 9,599 s on 16 vCPUs (Intel Xeon).", "r²SCAN+rVV10 single point on a slab in our DFT code, with a search for lower electronic states, 2 runs (187 to 197 atoms): 382 to 417 s each on 16 vCPUs (AMD EPYC, Intel Xeon).", "optB88-vdW single point on a slab in our DFT code, with a search for lower electronic states, 2 runs (187 to 197 atoms): 108 to 163 s each on 16 vCPUs (AMD EPYC, Intel Xeon).", "RPBE single point on a slab in our DFT code, with a search for lower electronic states, 2 runs (187 to 197 atoms): 101 to 109 s each on 16 vCPUs (AMD EPYC, Intel Xeon).", "rev-vdW-DF2 force constants of an adsorbate by finite differences in our DFT code, 2 runs (197 atoms): 1,485 to 1,780 s each on 16 vCPUs (Intel Xeon)."]}